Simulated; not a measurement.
{"fragment": "cyclo[CCHCHCHCHCH]", "formula": "C6H5", "face": "Ni(111)", "about": "Part of a network of reactions for the thermal atomic layer deposition of Ni on itself. The slab was cut from the crystal at rev-vdW-DF2's lattice (a = 3.497 Å), and is 6.1 Å thick, with its lowest 50% of atoms held. It's a magnet in rev-vdW-DF2, with up to 0.7 μB on an atom, and the learned potentials that proposed its structures take no spin. In rev-vdW-DF2's tests of this slab with Cl, CO and an adatom, a finer k-mesh than the energies' moved an energy of adsorption by up to 0.01 eV (0.8%), a wider cell (where the site was the same) by 0.007 eV (0.4%), and more held layers by 0.01 eV (0.6%), where the percentages are of those energies' mean size. r²SCAN+rVV10 makes the clean slab a stronger magnet than rev-vdW-DF2 does (0.81 μB an atom against 0.65), and can stand apart on it: counted from CH₄ and H₂, it puts a C atom 0.48 eV higher, against at most 0.13 on the pure metals without spin.", "method": "Plane-wave PAW DFT. rev-vdW-DF2 made the structures and vibrations, from starts that learned potentials proposed, and r²SCAN+rVV10, optB88-vdW and RPBE are single points on those structures. optB88-vdW is close kin to rev-vdW-DF2, so their agreement shows little, and RPBE has no dispersion, so it binds large fragments too weakly. A star marks what is adsorbed. Each fragment is alone in its cell on a clean face, where a film that grows is crowded and rough. Energies are electronic, with no zero-point energy unless they say so. The slab is Ni64, with its lowest 32 atoms held, in a cell of 0.85 nm² by 22.5 Å, with a dipole correction. Its k-mesh is 2×2 shifted for structures and 3×3 shifted for energies, which are extrapolated from a Gaussian smearing of 0.2 eV. Each energy had a search for lower electronic states. rev-vdW-DF2's also tested for a magnet, and the other methods have spin only where it found one. Free molecules and solids were relaxed in rev-vdW-DF2 too, in cells and meshes of their own, and each method has one cutoff for them and the slab. Atoms count as bonded within 1.22 times the sum of their covalent radii plus 0.1 Å, and hollows of different stacking aren't told apart. Wavenumbers are with the slab held still, so by the reduced mass the stretch of a bond to one of its atoms is too low, by up to about half where that atom is much the lighter.", "search": "The learned potential PET-MAD relaxed 112 starts, which were made by docking it at random sites. It then tried 96 changes to the lowest. Another learned potential relaxed 144 more starts. DFT relaxed 5 of the proposed structures.", "known_errors": ["Against 9 binding energies of H, O and small molecules on Ru, Rh and Ir, derived from measurements, the mean absolute error was 0.33 eV (29% of the mean size) in rev-vdW-DF2, 0.49 (43%) in r²SCAN+rVV10, 0.33 (29%) in optB88-vdW and 0.29 (25%) in RPBE. In rev-vdW-DF2, all of them were too strong. RPBE's error is mostly that of NH₃ and two alkanes, which it binds too weakly or not at all. In rev-vdW-DF2, 7 differences between them of over 0.2 eV (0.61 on average) were 25% off, and 100% had the right sign. So rev-vdW-DF2 missed our pass mark (0.2 eV and 25%, with differences under 50% off and 85% right in sign). Trends between faces are barely tested. No measured case had a halogen, a precursor or a large ligand, or was on Mo or a compound.", "A random 75 early fragments were searched again, about three times as hard and from another seed. In rev-vdW-DF2 that found a state over 0.1 eV lower (3% of a mean formation energy) in 6 of them, by at most 0.8 eV. The larger ones among them had had about 50 to 65 starts on PET-MAD, where later ones have 112."], "first_starts_that_became_something_else_on_PET-MAD": {"cyclo[CCHCCHCHCH]* + H*": 3, "[C]1[CH][CH]2[CH][CH]2[CH]1*": 1, "cyclo[CCHCHCCHCH]* + H*": 1, "cyclo[CCCHCHCHCH]* + H*": 1}, "formation_energy_eV": {"reaction": "6 CH4(g) → cyclo[CCHCHCHCHCH]* + 9.5 H2(g)", "rev-vdW-DF2": 5.86, "r²SCAN+rVV10": 6.7, "optB88-vdW": 5.94, "RPBE": 8.2, "range": "2.34 eV, 35% of their mean size (0.84 eV without RPBE)", "signs": "agree"}, "in_rev-vdW-DF2": {"bonded": "C to 3 Ni; C to 1 Ni (×5)", "bonds_to_the_slab_Å": {"C1–Ni(s)": [1.94, 2.06, 2.3], "C2–Ni(s)": [1.98], "C4–Ni(s)": [2.17], "C6–Ni(s)": [2.07], "C8–Ni(s)": [2.22], "C10–Ni(s)": [1.98]}, "own_bonds_Å": {"C1–C2": 1.46, "C2–C4": 1.45, "C4–C6": 1.43, "C6–C8": 1.44, "C1–C10": 1.47, "C8–C10": 1.45}, "bader_charge_e": -0.51, "bader_charges_e": {"C1": -0.27, "C2": -0.1, "C4": -0.1, "C6": -0.09, "C8": -0.11, "C10": -0.12}, "work_function_eV": {"clean": 5.33, "with_it": 4.37}, "d_band_centre_of_the_bonded_atoms_when_clean_eV": -1.46, "moment_of_the_cell_μB": {"clean": 41.45, "with_it": 39.71}, "largest_move_of_a_slab_atom_Å": 0.24, "wavenumbers_cm-1": "84 131 135 252 264 371 425 485 550 559 602 715 727 802 812 863 879 924 941 948 1075 1104 1166 1248 1315 1318 1381 1391 3003 3028 3029 3044 3064", "poses_and_their_eV_above_it_on_the_structures_mesh": [["C to 3 Ni; C to 1 Ni (×5)", 0.0], ["C to 2 Ni (×2); C to 1 Ni (×4)", 0.08]], "structure_Å": "C1 0.00 0.00 1.57; C2 1.29 0.59 1.94; H3 1.33 1.59 2.38; C4 2.43 -0.28 2.11; H5 3.36 0.15 2.49; C6 2.29 -1.71 2.13; H7 3.11 -2.32 2.52; C8 0.97 -2.29 2.09; H9 0.81 -3.26 2.57; C10 -0.17 -1.42 1.89; H11 -1.16 -1.79 2.18; Ni(s) -1.10 0.90 0.24; Ni(s) 0.07 -1.25 -0.07; Ni(s) 1.40 0.94 0.00; Ni(s) 2.68 -1.20 0.16; Ni(s) 1.34 -3.31 0.15"}, "run_times": ["a search for a fragment's poses with the learned potential PET-MAD (75 atoms): 601 s on 16 vCPUs (AMD EPYC).", "relaxations with a learned potential, and not DFT (75 atoms): 18 s on one shared H100.", "rev-vdW-DF2 relaxation of a slab, 6 runs (64 to 75 atoms): 78 to 415 s each on 16 vCPUs (AMD EPYC, Intel Xeon).", "rev-vdW-DF2 single point on a slab, with a search for lower electronic states, 4 runs (64 to 75 atoms): 145 to 185 s each on 16 vCPUs (AMD EPYC, Intel Xeon).", "r²SCAN+rVV10 single point on a slab, with a search for lower electronic states, 2 runs (64 to 75 atoms): 550 to 2,131 s each on 16 vCPUs (Intel Xeon).", "optB88-vdW single point on a slab, with a search for lower electronic states, 2 runs (64 to 75 atoms): 158 to 315 s each on 16 vCPUs (AMD EPYC, Intel Xeon).", "RPBE single point on a slab, with a search for lower electronic states, 2 runs (64 to 75 atoms): 164 to 316 s each on 16 vCPUs (AMD EPYC, Intel Xeon).", "rev-vdW-DF2 force constants of an adsorbate by finite differences in the DFT code, 2 runs (75 atoms): 800 to 2,353 s each on 16 vCPUs (AMD EPYC, Intel Xeon)."]}